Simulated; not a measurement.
{"material": "amorphous Hf₄₆Al₂₉Ta₂₅ oxide", "family": "amorphous high-κ oxides", "design": {"base": "Hf", "second": "Al", "second_percent": 29, "third": "Ta", "third_percent": 25, "fourth": null, "fourth_percent": 0, "nitrogen": 0}, "nominal_atomic_percent": {"Al": 9.73, "Hf": 15.44, "O": 66.44, "Ta": 8.39}, "method": "One cell of this glass, which learned potentials quenched from the melt and DFT then relaxed. One cell's values scatter about the glass's. Springs kept the hot anions from pairing. So fast a quench leaves more disorder than a real glass has, and the composition may really crystallise or unmix. VASP then calculated the cells in r²SCAN+rVV10 at one k-point, without spin. A learned potential proposes how the ions follow a strain or a field, and directions in which it slides are pinned. That can leave one cell's modulus a fifth too high. The moduli are Voigt's averages, an upper bound. Neighbours are counted within 1.32 times the cation's usual distance to its three nearest anions, and their means are over the cations. The mean bond length averages each kind of bond's median. The formation energy is from the elements' crystals and molecules, with no correction. The electrons' responses are plain r²SCAN's. The spectrum is of independent electrons on a finer mesh, with the empty bands raised by HSE06's shift. Tauc's line is fitted where α is 30,000 to 200,000 per cm, and no gap is given where it ends well below the cells' lowest transitions. The index is at 633 nm, from ε∞ in a finite field, with that spectrum's dispersion.", "check_against_measurements": {"summary": "Against measurements on dense films and bulk glasses of oxides and oxynitrides, this method's mean error, and its root-mean-square error in a change, were: density 1% low and 5% (45 cases); Young's modulus 18% low and 21% (29 cases); index 1% high and 3% (34 cases); dielectric constant κ 3% low and 37% (76 cases); Tauc gap 13% low and 23% (31 cases, and 1 with no value). Over amorphous materials of all sorts, they were 1% high and 2% for 50 bond lengths, and 1% high and 13% for 53 coordination numbers. No formation energy or thermal conductivity was compared.", "properties": {"density": {"bar": "met", "least_change_taken_as_resolved": "12%"}, "Young's modulus": {"bar": "missed, with an error in a change of 21% (23% among films), against a bar of 11% and 64% for predicting no change", "least_change_taken_as_resolved": "26%"}, "refractive index": {"bar": "missed, with an error in a change of 4.1% among films, against a bar of 3.5% and 19% for predicting no change", "least_change_taken_as_resolved": "7%"}, "dielectric constant κ": {"bar": "missed, with an error in a change of 37% (45% among films), against a bar of 15% and 90% for predicting no change", "least_change_taken_as_resolved": "57%"}, "Tauc gap": {"bar": "missed, with an error in a change of 23%, against a bar of 9% and 39% for predicting no change", "least_change_taken_as_resolved": "26%"}, "mean bond length": {"bar": "missed, with an error in a change of 2.7% among films, against a bar of 2% and 22% for predicting no change", "least_change_taken_as_resolved": "4%"}, "mean coordination number": {"bar": "missed, with an error in a change of 13% (15% among films), against a bar of 10% and 69% for predicting no change", "least_change_taken_as_resolved": "17%"}}}, "atoms_in_the_cell": {"Al": 9, "Hf": 15, "O": 66, "Ta": 9}, "density_g_per_cm3": 7.598, "youngs_modulus_gpa": 134.877, "mean_coordination": 5.758, "mean_bond_length_angstrom": 2.002, "formation_energy_ev_per_atom": -3.386, "bulk_modulus_gpa": 108.834, "shear_modulus_gpa": 52.139, "failures": [], "structure_from_the_learned_potential": {"cubic_cell_side_angstrom": 10.74, "positions_angstrom": {"Al": [[7.812, 9.523, 2.593], [5.376, 0.095, 1.42], [0.318, 6.525, 2.674], [2.074, 4.057, 2.636], [9.853, 1.196, 2.855], [3.96, 3.021, 0.061], [3.565, 8.799, 0.291], [6.621, 4.256, 10.648], [4.037, 7.072, 6.78]], "Hf": [[3.066, 9.936, 6.322], [9.624, 5.87, 10.139], [7.831, 3.108, 7.854], [3.06, 3.048, 5.686], [1.888, 7.413, 9.021], [10.331, 3.621, 4.904], [3.27, 0.527, 9.306], [5.292, 5.31, 4.995], [0.653, 3.99, 8.179], [8.57, 4.705, 2.418], [7.836, 1.269, 5.104], [4.624, 8.221, 3.098], [4.457, 4.528, 8.181], [9.027, 8.684, 8.04], [1.552, 9.394, 3.388]], "O": [[3.514, 5.989, 5.447], [5.749, 7.499, 4.682], [4.927, 3.591, 6.385], [4.452, 10.372, 0.009], [0.195, 7.928, 7.867], [6.897, 0.621, 0.764], [2.937, 9.109, 9.319], [5.777, 5.685, 0.37], [6.655, 10.321, 5.357], [8.567, 3.119, 5.933], [9.482, 7.736, 5.965], [9.262, 2.952, 3.095], [6.992, 1.342, 7.04], [4.414, 6.199, 2.898], [8.548, 7.179, 9.22], [9.761, 6.11, 1.434], [7.253, 10.087, 8.836], [0.582, 0.197, 2.492], [4.454, 0.241, 7.587], [9.357, 4.341, 8.499], [0.598, 2.557, 9.599], [4.845, 7.835, 1.073], [6.42, 4.073, 8.895], [0.361, 5.311, 6.36], [1.587, 3.612, 4.313], [7.305, 8.449, 6.932], [3.385, 9.235, 4.44], [2.979, 9.179, 1.993], [8.344, 1.901, 9.322], [9.692, 9.947, 9.56], [4.726, 8.755, 6.83], [2.761, 7.132, 0.118], [1.774, 5.688, 2.18], [1.017, 9.898, 5.365], [6.037, 9.603, 2.537], [5.492, 5.969, 6.984], [0.301, 8.32, 2.163], [4.229, 3.68, 4.077], [6.542, 2.159, 4.006], [8.484, 0.197, 3.381], [7.525, 5.673, 5.134], [4.595, 1.276, 2.403], [3.406, 6.333, 8.284], [3.667, 4.64, 10.161], [2.577, 3.841, 7.495], [2.765, 1.708, 0.29], [8.304, 4.43, 0.379], [0.415, 2.607, 6.649], [4.192, 2.331, 9.14], [2.757, 1.133, 5.561], [6.633, 4.504, 2.838], [10.054, 5.333, 3.773], [9.697, 1.113, 0.866], [1.237, 10.535, 10.696], [0.767, 5.588, 9.366], [1.008, 7.447, 4.241], [8.175, 8.071, 3.517], [2.292, 7.952, 6.744], [9.517, 10.652, 6.91], [5.7, 2.983, 0.712], [3.628, 3.86, 1.732], [8.686, 9.431, 1.046], [0.922, 2.986, 1.786], [1.706, 0.231, 7.754], [0.197, 7.807, 10.404], [10.248, 1.439, 4.695]], "Ta": [[6.181, 10.164, 7.158], [7.608, 7.483, 5.191], [0.567, 7.149, 6.05], [10.587, 9.351, 0.573], [8.218, 0.338, 10.277], [4.038, 5.946, 0.988], [0.845, 1.692, 0.468], [0.369, 0.646, 6.388], [5.363, 2.943, 2.739]]}}, "structure_relaxed_by_dft": {"cubic_cell_side_angstrom": 10.699, "positions_angstrom": {"Al": [[7.77, 9.606, 2.572], [5.345, 0.039, 1.36], [0.42, 6.484, 2.693], [2.272, 4.027, 2.818], [9.799, 1.295, 2.87], [3.94, 3.01, 10.666], [3.506, 8.751, 0.253], [6.608, 4.233, 10.664], [4.136, 7.025, 6.678]], "Hf": [[3.021, 9.831, 6.336], [9.597, 5.839, 10.146], [7.808, 3.124, 7.865], [3.02, 2.966, 5.7], [1.908, 7.323, 8.906], [10.282, 3.664, 4.969], [3.21, 0.516, 9.247], [5.24, 5.238, 4.815], [0.665, 3.916, 8.244], [8.495, 4.847, 2.584], [7.728, 1.351, 5.091], [4.576, 8.188, 3.063], [4.466, 4.495, 8.097], [8.981, 8.637, 7.997], [1.549, 9.398, 3.398]], "O": [[3.518, 5.954, 5.378], [5.719, 7.505, 4.633], [4.886, 3.561, 6.257], [4.435, 10.291, 10.646], [0.208, 7.913, 7.796], [6.887, 0.575, 0.78], [2.879, 9.061, 9.235], [5.694, 5.64, 0.33], [6.59, 10.341, 5.324], [8.479, 3.181, 5.941], [9.394, 7.581, 5.967], [9.212, 3.057, 3.135], [6.961, 1.36, 7.062], [4.449, 6.15, 2.886], [8.527, 7.143, 9.202], [9.789, 6.088, 1.495], [7.252, 10.047, 8.814], [0.582, 0.269, 2.539], [4.401, 0.235, 7.537], [9.334, 4.329, 8.55], [0.64, 2.566, 9.715], [4.778, 7.783, 1.051], [6.388, 4.075, 8.887], [0.349, 5.261, 6.414], [1.545, 3.624, 4.439], [7.271, 8.438, 6.861], [3.367, 9.208, 4.437], [2.962, 9.157, 1.974], [8.345, 1.908, 9.311], [9.687, 9.898, 9.523], [4.719, 8.713, 6.804], [2.707, 7.096, 0.078], [1.888, 5.628, 2.221], [0.957, 9.776, 5.378], [6.007, 9.533, 2.503], [5.622, 5.915, 6.764], [0.347, 8.283, 2.158], [3.967, 3.633, 3.933], [6.352, 2.242, 4.096], [8.374, 0.349, 3.343], [7.562, 5.636, 4.6], [4.55, 1.181, 2.371], [3.561, 6.336, 8.219], [3.59, 4.621, 10.046], [2.552, 3.852, 7.445], [2.817, 1.669, 0.282], [8.249, 4.503, 0.487], [0.323, 2.57, 6.727], [4.127, 2.343, 9.002], [2.587, 1.062, 5.544], [6.506, 4.387, 2.685], [10.114, 5.394, 3.85], [9.668, 1.187, 0.9], [1.272, 10.468, 0.025], [0.799, 5.559, 9.346], [1.085, 7.426, 4.22], [8.197, 8.236, 3.586], [2.301, 7.843, 6.713], [9.456, 10.557, 6.885], [5.661, 2.886, 0.622], [3.668, 3.846, 1.633], [8.696, 9.419, 1.067], [1.103, 2.927, 1.964], [1.659, 0.224, 7.764], [0.204, 7.727, 10.326], [10.176, 1.475, 4.71]], "Ta": [[6.162, 10.144, 7.134], [7.565, 7.441, 5.115], [0.549, 7.081, 6.002], [10.579, 9.258, 0.547], [8.237, 0.339, 10.255], [3.967, 5.896, 0.955], [0.915, 1.669, 0.632], [0.342, 0.626, 6.362], [5.268, 2.882, 2.644]]}}, "run_times": ["melt and quench on the learned potential PET-MAD-S 1.6 (with VASP's single points, to correct its pressure), 6 runs (98 to 101 atoms): 3,065 to 8,413 s each on 4 vCPUs (AMD EPYC, Intel Xeon).", "r²SCAN+rVV10 relaxation in VASP, 6 runs (98 to 101 atoms): 312 to 864 s each on 16 vCPUs (AMD EPYC).", "r²SCAN response to a field in VASP, 4 runs (98 to 101 atoms): 1,242 to 1,952 s each on 16 vCPUs (AMD EPYC).", "r²SCAN+rVV10 force constants in VASP, 4 runs (98 to 101 atoms): 544 to 1,030 s each on 16 vCPUs (AMD EPYC).", "r²SCAN+rVV10 elastic constants in VASP, 5 runs (98 to 101 atoms): 541 to 1,016 s each on 16 vCPUs (AMD EPYC, Intel Xeon).", "HSE06 levels in VASP, 4 runs (98 to 101 atoms): 132 to 184 s each on 16 vCPUs (AMD EPYC, Intel Xeon).", "r²SCAN optical spectrum in VASP, 4 runs (98 to 101 atoms): 437 to 1,141 s each on 16 vCPUs (AMD EPYC).", "r²SCAN+rVV10 elastic constants in VASP, with no result: 880 s on 16 vCPUs (AMD EPYC)."]}